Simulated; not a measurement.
{"formula": "C12H11CdCl2N5O3", "space_group": "P-1", "property": "refractive index and optical absorption", "method": {"name": "r²SCAN+rVV10 by independent particles, moved to HSE06's gap, without excitons, local fields, phonons or spin–orbit coupling", "program": "dft", "known_error": "In our tests on 54 crystals with direct gaps over 1.2 eV, it missed the refractive index measured below the gap by 3% on average, while Abbe numbers were about a quarter too high, and absorption near the edge was often only half the measured."}, "notes": ["Local fields would lower the index and the absorption most for light polarised perpendicular to its chains.", "The onsets share the error of HSE06's gap. In our tests on 150 semiconductors to which it gave 1 to 4 eV, HSE06 missed the measured gap by 0.3 eV on average, and was up to about 1 eV too narrow in ionic ones.", "Coordinates of k are in the reciprocal axes of the conventional cell.", "The remaining notes are on the crystal's structure and ground state.", "The gap in r²SCAN+rVV10 is typically 20 to 30% too narrow, by our tests."], "values": {"refractive_index_at_long_wavelengths": 1.87, "electronic_permittivity": 3.51, "refractive_index_at_589_nm": 1.97, "refractive_index_at_589_nm_by_polarisation": {"at 29° from a": 1.6, "at 33° from b": 1.95, "at 50° from c": 2.3}, "birefringence_at_long_wavelengths": 0.549, "birefringence_at_589_nm": 0.703, "abbe_number": 10, "onset_of_direct_absorption_at_1_per_μm_eV": 3.24, "onset_above_band_gap_eV": 0.03, "onset_of_direct_absorption_at_10_per_μm_eV": 3.41, "direct_absorption_at_589_nm_per_μm": 0, "efficiency_of_an_ideal_solar_cell_0.5_μm_thick_by_direct_absorption_percent": 2.6}, "structure": {"cell": {"a": 7.153, "b": 9.149, "c": 11.325, "alpha": 82.58, "beta": 90.02, "gamma": 88.43}, "sites": [["Cd", "2i", 0.2498, 0.4171, 0.4957], ["C", "2i", 0.0755, -0.0003, 0.7284], ["C", "2i", 0.1076, 0.144, 0.6801], ["C", "2i", 0.1283, 0.8873, 0.6631], ["C", "2i", 0.2132, 0.9217, 0.5531], ["C", "2i", 0.2231, 0.5755, 0.076], ["C", "2i", 0.2272, 0.4652, 0.0018], ["C", "2i", 0.2421, 0.0693, 0.511], ["C", "2i", 0.3167, 0.5173, 0.8956], ["C", "2i", 0.3318, 0.8314, 0.0662], ["C", "2i", 0.3369, 0.1101, 0.3976], ["C", "2i", 0.367, 0.6598, 0.9068], ["C", "2i", 0.4713, 0.7624, 0.8233], ["O", "2i", 0.0862, 0.2894, 0.1288], ["O", "2i", 0.1642, 0.2381, 0.9527], ["O", "2i", 0.5039, 0.8901, 0.8353], ["N", "2i", 0.1548, 0.3224, 0.0296], ["N", "2i", 0.1873, 0.1776, 0.5743], ["N", "2i", 0.3072, 0.6928, 0.0175], ["N", "2i", 0.3727, 0.2472, 0.3692], ["N", "2i", 0.4676, 0.3042, 0.2734], ["H", "2i", 0.0103, 0.9755, 0.8147], ["H", "2i", 0.0692, 0.2366, 0.7268], ["H", "2i", 0.1026, 0.7737, 0.6969], ["H", "2i", 0.1651, 0.5759, 0.164], ["H", "2i", 0.2569, 0.836, 0.5002], ["H", "2i", 0.2589, 0.9215, 0.0109], ["H", "2i", 0.2756, 0.8182, 0.156], ["H", "2i", 0.3383, 0.4559, 0.8215], ["H", "2i", 0.3775, 0.0249, 0.3436], ["H", "2i", 0.4796, 0.8558, 0.0693], ["H", "2i", 0.4841, 0.4142, 0.2739], ["Cl", "2i", 0.0463, 0.5256, 0.648], ["Cl", "2i", 0.433, 0.6217, 0.3687]], "relaxed_in": "r²SCAN+rVV10", "starting_structure": "a measured one from the Crystallography Open Database"}, "ground_state": {"method": "r²SCAN+rVV10", "program": "dft", "energy_above_hull_meV_per_atom": 327, "magnetic_order": "none"}, "notes_on_the_results": {"notes": ["Every transition is moved up by 0.79 eV, which makes the least direct gap 3.22 eV, as in HSE06. That is also its band gap.", "The transition across r²SCAN+rVV10's least direct gap, at the zone-boundary point k = (0.5, 0.5, 0.5), is forbidden or nearly so: its Kane energy 2|p|²/m is under 0.01 eV. The first transition at that point whose mean Kane energy is 1 eV or more lies 0.22 eV higher.", "Some polarisation reaches 1 per μm at 3.23 eV, and at 3.68 eV all of them do, a spread of 0.45 eV. The first polarisation lies at 52° from a and the last at 29° from a, 81° apart.", "Up to 10 eV, the mean ε₂, smoothed by 0.1 eV, has 5 peaks, of which the lowest in energy and the most prominent are 4.4 at 3.8 eV, 2.4 at 4.7 eV, 2.3 at 5.4 eV and 2.0 at 6.9 eV.", "The remaining notes are on the crystal's structure and ground state.", "Its volume ends 6% smaller than in the measured structure from which it began. The calculation leaves out thermal and zero-point expansion."]}, "run_times": {"this_property": ["HSE06 single point with band energies (68 atoms, 12 k-points, bands at 6 k-points): 35 s on 32 vCPUs (AMD EPYC).", "r²SCAN+rVV10 single point with independent-particle optics (68 atoms, 24 k-points, 308 bands, k·p interpolation between the k-points): 65 s on 16 vCPUs (AMD EPYC).", "r²SCAN+rVV10 single point with independent-particle optics (68 atoms, 24 k-points, 1 k-point for the optics, 90 empty bands): 47 s on 16 vCPUs (AMD EPYC).", "Together these used 49 vCPU-minutes."]}}